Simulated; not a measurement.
{"formula": "SrCaFeO4", "space_group": "I4mm", "property": "plasma frequency and Fermi velocity", "method": {"name": "r²SCAN+U (U = 2.5 eV on Fe)", "program": "The DFT code and BoltzTraP2 26.3.1", "known_error": "In our tests on 28 metals, its plasma frequencies missed the measured ones by 13% in the median and were mostly too high, most of all in the magnets Fe and FeSn, at 1.7 and 2.6 times the measured."}, "notes": ["BoltzTraP2 interpolated the bands from 525 irreducible k-points. The sums over the Fermi surface are at 300 K, without spin–orbit coupling. The plasma frequency is Drude's, unscreened. All electrons are taken to have one mean free path λ, which isn't calculated. Correlations that make electrons heavier are left out.", "These figures depend on the U, and this method can leave a real Mott insulator metallic.", "These are the figures of the magnetic order that is given, and can change much with that order.", "The remaining notes are on the crystal's structure and ground state.", "r²SCAN+U can choose the wrong magnetic order, or give one to a crystal that really has none."], "caution": "The crystal's structure or ground state is in some doubt; see the notes after the results.", "structure": {"cell": {"a": 3.807, "c": 12.115}, "sites": [["Sr", "2a", 0, 0, 0], ["Ca", "2a", 0, 0, 0.2861], ["Fe", "2a", 0, 0, 0.6462], ["O", "2a", 0, 0, 0.4825], ["O", "2a", 0, 0, 0.8037], ["O", "4b", 0, 0.5, 0.1493]], "relaxed_in": "r²SCAN+U (U = 2.5 eV on Fe)", "starting_structure": "a calculated one from the Alexandria database"}, "values": {"plasma_frequency_eV": 2.5, "rms_fermi_velocity_1e5_m_per_s": 5.87, "resistivity_times_mean_free_path_1e-16_ohm_m2": 46.9, "lowest_plasma_frequency_eV": 0.8, "highest_plasma_frequency_eV": 3.01, "resistivity_times_mean_free_path_along_best_axis_1e-16_ohm_m2": 32.6, "resistivity_times_mean_free_path_along_worst_axis_1e-16_ohm_m2": 380, "spin_polarisation_of_current_percent": 100}, "ground_state": {"method": "r²SCAN+U", "program": "dft", "energy_above_hull_meV_per_atom": 26, "magnetic_order": "ferromagnetic"}, "notes_on_the_results": {"notes": ["The plasma frequency is 3.01 eV in the ab plane and 0.80 along c, with a root mean square of 2.50.", "The resistivity times λ is 32.6 × 10⁻¹⁶ Ω m² in the ab plane and 380 along c, with a harmonic mean of 46.9.", "The mean plasma frequency is 2.50 eV for the majority spin and 0.00 eV for the minority spin, which add in squares. In these sums the two spins have 0.09 and 0.00 states per eV and atom. With one relaxation time, the current's spin polarisation is 100%, in favour of the majority spin.", "The remaining notes are on the crystal's structure and ground state.", "The Fe ions lie on a symmetry axis and, by a rough count from the net moment, may have their d level partly filled, and no run started from a Jahn–Teller distortion that alternates from ion to ion. So r²SCAN+U could have missed a gap that needs such a distortion, or an order of the orbitals or charges.", "The crystal comes out as a metal with its U, which suits insulators: a U favours moments, and an order of charges or orbitals that would open a gap can be missed."]}, "run_times": {"this_property": ["r²SCAN+U single point with band energies, 5 runs (7 atoms, 1,600 k-points, spin-polarised): from 19 s to 32 s (both of those: bands at 320 k-points) on 16 vCPUs (AMD EPYC), summing to 2.0 min.", "BoltzTraP2, band interpolation and Boltzmann transport, 3 runs (7 atoms, 2 bands): from 4 s (87 irreducible k-points) to 5 s (525 irreducible k-points) on 4 vCPUs (Intel Xeon), summing to 13 s.", "Together these used 33 vCPU-minutes."]}}